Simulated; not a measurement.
{"formula": "CaLa2Co2", "space_group": "Cmmm", "property": "magnetocrystalline anisotropy and orbital moments", "method": {"name": "r²SCAN with spin–orbit coupling, in the projected form, by second variation, summed by tetrahedra", "program": "dft", "known_error": "On 20 ferromagnetic metals in our tests, given their measured structures and orders, it had the measured easy direction for 16 and the anisotropy constant within a factor of two for 10, but another order can reverse its sign. r²SCAN has no unique form for spins that can tilt. On 60 random magnets with small cells, in the DFT code but with smearing, older PAW data and coarser k-meshes, the spin–orbit part in its multicollinear form, which we trust less, differed from the projected form's by a median of 21%, and had the other sign for 6. In the projected form, second variation came within 10% of self-consistent runs for 56 of the 58 of those that had both."}, "notes": ["The anisotropy is for 0 K, and includes the dipolar energy. We haven't tested the orbital moments against measurements.", "The remaining notes are on the crystal's structure and ground state.", "r²SCAN puts the magnetic metals Cr, Fe and Co too low in energy beside many of their compounds, so one that has been made can seem unstable, most of all where that element is among its competing phases.", "r²SCAN can give a metal moments that are too large, or that the real one lacks, and can choose the wrong order."], "values": {"anisotropy_constant_MJ_per_m3": 0.049, "anisotropy_energy_meV_per_magnetic_atom": 0.022, "easy_axis": "a", "hard_axis": "b", "direction_is_clear_of_the_k_point_error": false, "orbital_moments_μB": {"spins along a": {"Ca": 0.0, "Co": 0.066}, "spins along c": {"Ca": 0.003, "Co": 0.066}}}, "structure": {"cell": {"a": 4.006, "b": 17.764, "c": 4.074}, "sites": [["Ca", "2a", 0, 0, 0], ["La", "4j", 0, 0.343, 0.5], ["Co", "4i", 0, 0.2206, 0]], "relaxed_in": "r²SCAN", "starting_structure": "a calculated one from the Alexandria database"}, "ground_state": {"method": "r²SCAN", "program": "dft", "energy_above_hull_meV_per_atom": 84, "magnetic_order": "antiferromagnetic"}, "notes_on_the_results": {"notes": ["In the calculated order, spins are parallel out to 4.01 Å, and opposed in all of the Co–Co pairs at 4.07 Å and in all at 4.66 Å. The real crystal's pattern can be another.", "Spin–orbit coupling is added to the collinear state by second variation. In r²SCAN the spin moments within atomic spheres are Ca ±0.16, Co ±1.59 μB.", "The easiest direction comes out as a. Spins along c cost 0.0224 meV per magnetic atom more, and along b, the hardest, 0.2256. The barrier between the first two is K = 0.049 MJ/m³, to within about 0.032 from the k-points and how they are summed. K is too near its error, so which direction is easier isn't settled.", "In meV per magnetic atom, the energy along c less that along a is made of −0.0374 from spin–orbit coupling in second variation with smearing, +0.0294 from removing the smearing and +0.0304 from the dipolar fields between the atoms (without a sample's shape). Half the change in each element's spin–orbit energy is Ca −0.0134, La +0.0055, Co −0.0261. That splits what two elements cause together equally between them, and would add up to the first part if second order were exact. The shares leave out what removing the smearing adds, so they are at best a rough guide to which element causes the anisotropy.", "Orbital moments are means over a site's atoms, projected on orthogonalised (Löwdin) atomic orbitals, in second variation, and positive where parallel to the atom's spin.", "The dipolar part is summed over the spin density of the run without spin–orbit coupling. It leaves out each atom's field on itself, taking an atom to be all the points that lie nearest to it. With touching spheres as the atoms, it would be +0.0340 meV per magnetic atom, in place of +0.0304.", "In its projected form, r²SCAN sees the spin density only along the direction that is being tested, so a tilt of the spins away from that direction has no exchange field.", "The finest k-mesh has 1,296 points. The directions' energies are summed on it by tetrahedra, which have no smearing but converge more slowly with the k-mesh. The density, the spin and orbital moments and the elements' shares have a Gaussian smearing of 0.1 eV. The PAW data and the cutoff, of 561 eV, are the defaults of the DFT code."]}, "run_times": {"this_property": ["r²SCAN single point (10 atoms, 162 k-points, spin-polarised): 69 s on 4 vCPUs (Intel Xeon).", "NumPy and SciPy, dipolar sum over the spin density: 8 s on 4 vCPUs (Intel Xeon).", "r²SCAN single point with force-theorem magnetic anisotropy, continued from the converged state (10 atoms, 162 k-points, 1,296-point k-mesh for the non-self-consistent bands, spin-polarised): 21 min on 4 vCPUs (Intel Xeon).", "Together these used 90 vCPU-minutes."]}}